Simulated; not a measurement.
{"formula": "Ta2PdSe2S4", "space_group": "C2/m", "property": "one free layer's structure and bands, and the energy to peel it off the crystal", "method": {"name": "r²SCAN+rVV10", "program": "dft", "known_error": "In our tests its exfoliation energies lay within the wide scatter of measurements for three crystals and 35% under the one measurement for a fourth, and of gapless layers only graphene has been compared, whose work function it put 0.3 eV too low."}, "notes": ["The layer's values leave out spin–orbit coupling.", "The shortest contact between the crystal's layers is S–S.", "The layer was relaxed with about 14 Å of vacuum between its images, keeping its symmetry, and wasn't tested for distortions or unstable vibrations. Its cell is converged to about 0.3% by its stress, with any steps made between relaxations in fixed cells.", "The space group and the ground state are the bulk crystal's, as are the sizes of the errors in the later notes, though their warnings about the method hold for the layer too."], "caution": "Some of these results are doubtful; see the notes after them.", "structure": {"free_layer": {"layer_group_in_its_standard_setting": "c2/m11", "cell": {"a": 3.293, "b": 9.429, "gamma": 100.06}, "columns": ["element", "x", "y", "height_Å"], "atoms": [["Pd", 0.0, 0.0, 0.0], ["Ta", 0.3533, 0.7067, -0.446], ["Ta", 0.6467, 0.2933, 0.446], ["Se", 0.7559, 0.5119, -1.404], ["Se", 0.2441, 0.4881, 1.404], ["S", 0.9205, 0.841, -1.815], ["S", 0.1065, 0.213, -1.253], ["S", 0.8935, 0.787, 1.253], ["S", 0.0795, 0.159, 1.815]], "relaxed_in": "r²SCAN+rVV10"}, "bulk_crystal": {"cell": {"a": 12.172, "b": 3.294, "c": 10.13, "beta": 115.32}, "sites": [["Pd", "2a", 0, 0, 0], ["Ta", "4i", 0.3229, 0, 0.7157], ["Se", "4i", 0.3447, 0, 0.4576], ["S", "4i", 0.0118, 0, 0.2375], ["S", "4i", 0.212, 0, 0.1239]], "relaxed_in": "r²SCAN+rVV10", "starting_structure": "a calculated one from the Open Quantum Materials Database"}}, "values": {"exfoliation_energy_meV_per_Å2": 22.2, "exfoliation_energy_meV_per_atom": 76, "layer_band_gap_eV": 0.0, "layer_states_at_fermi_level_per_eV_per_atom": 0.16, "layer_band_overlap_eV": 0.31, "layer_work_function_eV": 5.57, "layer_magnetic_order": "none", "layer_thickness_between_outermost_nuclei_Å": 3.63, "layer_strain_when_freed_percent": {"least": -0.4, "greatest": 0.0}, "layer_spacing_in_the_crystal_Å": 5.98, "shortest_contact_between_layers_Å": 3.44}, "ground_state": {"method": "r²SCAN+rVV10", "program": "dft", "energy_above_hull_meV_per_atom": 21, "magnetic_order": "none"}, "notes_on_the_results": {"notes": ["The layer's bands overlap only slightly, and the method makes gaps too narrow, so the real layer may have one.", "The remaining notes are on the crystal's structure and ground state.", "The crystal lies 21 meV per atom above another structure of this formula, one from OQMD in space group C2/m too but with its atoms arranged differently."]}, "run_times": {"this_property": ["r²SCAN+rVV10 single point, 14 runs (9 atoms): from 10 s (102 k-points, cell with vacuum) to 84 s (1,122 k-points) on 16 vCPUs, summing to 7.9 min.", "r²SCAN+rVV10 relaxation in a fixed cell, 4 runs (9 atoms, 102 k-points, cell with vacuum, 5 steps): 14 to 18 s each on 16 vCPUs (AMD EPYC), summing to 66 s.", "r²SCAN+rVV10 single point with band energies, 3 runs (9 atoms, 102 k-points, cell with vacuum): from 14 s (bands at 25 k-points) to 23 s (bands at 114 k-points) on 16 vCPUs, summing to 52 s.", "Together these used 2.6 vCPU-hours."]}}